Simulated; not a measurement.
{"material": "amorphous Zr₀.₇Sr₀.₃O₁.₂₄N₀.₃₁ on GaN", "family": "amorphous insulators on GaN and silicon carbide", "design": {"channel": "GaN", "host": "Zr", "guest": "Sr", "share": 0.3, "nitrogen": 0.2}, "what": "one periodic stack of amorphous Zr₀.₇Sr₀.₃O₁.₂₄N₀.₃₁ and GaN(0001), with two interfaces", "formula": "Ga120Sr12Zr28H18N134O56", "method": "Quenched from the melt with the learned potential PET-MAD, and partly relaxed in r²SCAN with the channel's inner planes held. The barriers use this stack's line-up, HSE06 edges for the channel, and dielectric-dependent PBE0 edges for the vibrating glass. The channel is two mirrored halves, whose backs are capped with hydrogen and face each other across a gap.", "check_against_measurements": {"summary": "Barriers for holes were compared with 18 photoemission values from three groups, mostly of simple oxides on GaN. A change of insulator within one group's values was 0.63 eV off, against 1.03 eV for predicting no change, but among the metal oxides alone it was hardly better than predicting no change. Barriers for electrons failed the same check (1.6 eV off, no better than no change), and oxynitrides, the interface's own dipole and the other properties are unchecked.", "properties": {"barrier for holes": {"bar": "missed, with an error in a change of 0.63 eV, where 0.5 was allowed and predicting no change gives 1.03", "least_change_taken_as_resolved": "0.65 eV"}}, "failed": {"barrier for electrons": "an error in a change of 1.63 eV, against a bar of 0.50 and 1.60 for predicting no change"}}, "caveats": ["The hybrid's gaps of these glasses can miss those of real films by about 2 eV either way. Silica's is 9.9 eV against a measured 8.9 (Afanas'ev and Stesmans, 2000), and MgO's barriers on GaN are 2.3 eV for holes and 0.1 for electrons, against a measured 1.2 and 2.8 (Supardan and colleagues, 2019)."], "caution": "Some of these results are doubtful; see the notes after them.", "against_photoemission": "This very pair wasn't compared. In the check's ZrO₂ on GaN, the insulator's conduction edge over the channel's valence edge is 0.32 eV below one group's measured value, and the barrier for holes is 0.75 eV above one group's measured value. Nitrogen moves the valence edge, and this design may miss by another amount.", "quench_ps": 13.8, "barriers_ev": {"electrons": 1.179, "holes": 0.113}, "r2scan_gap_at_one_k_point_ev": 1.87, "largest_force_left_ev_angstrom": 0.065, "structure_from_learned_potential": {"lattice_angstrom": [[9.567, 5.524, 0.0], [-9.567, 5.524, 0.0], [0.0, 0.0, 46.438]], "sites_fractional": [["Ga", 0.9996, 0.4964, 0.5943], ["Ga", 0.1649, 0.8295, 0.6051], ["Ga", 0.9991, 0.0004, 0.6049], ["Ga", 0.1651, 0.3334, 0.6038], ["Ga", 0.3347, 0.666, 0.6033], ["Ga", 0.3299, 0.163, 0.6052], ["Ga", 0.4979, 0.5001, 0.605], ["Ga", 0.6691, 0.8337, 0.6056], ["Ga", 0.4981, 0.0008, 0.6039], ["Ga", 0.6609, 0.3304, 0.6048], ["Ga", 0.8349, 0.6676, 0.6041], ["Ga", 0.8282, 0.1666, 0.6061], ["N", 0.1668, 0.6656, 0.5899], ["N", 0.3297, 0.9957, 0.5903], ["N", 0.1648, 0.1668, 0.5906], ["N", 0.3325, 0.4996, 0.5897], ["N", 0.5015, 0.8341, 0.5906], ["N", 0.4971, 0.3323, 0.5906], ["N", 0.6673, 0.6661, 0.5906], ["N", 0.8333, 0.0026, 0.5915], ["N", 0.6647, 0.1675, 0.5903], ["N", 0.831, 0.4974, 0.5907], ["N", 0.0, 0.833, 0.5906], ["N", 0.9952, 0.3276, 0.5894], ["Ga", 0.1695, 0.6696, 0.5471], ["Ga", 0.3333, 0.0001, 0.5485], ["Ga", 0.1667, 0.1663, 0.5486], ["Ga", 0.3337, 0.4998, 0.5481], ["Ga", 0.5012, 0.834, 0.5485], ["Ga", 0.499, 0.3331, 0.5487], ["Ga", 0.6661, 0.6667, 0.5486], ["Ga", 0.8333, 0.0002, 0.549], ["Ga", 0.6666, 0.1667, 0.5485], ["Ga", 0.8301, 0.4995, 0.5473], ["Ga", 0.0003, 0.8339, 0.5486], ["Ga", 0.9993, 0.3294, 0.547], ["N", 0.0, 0.5, 0.5345], ["N", 0.1667, 0.8333, 0.5345], ["N", 0.0, 0.0, 0.5345], ["N", 0.1667, 0.3333, 0.5345], ["N", 0.3333, 0.6667, 0.5345], ["N", 0.3333, 0.1667, 0.5345], ["N", 0.5, 0.5, 0.5345], ["N", 0.6667, 0.8333, 0.5345], ["N", 0.5, 0.0, 0.5345], ["N", 0.6667, 0.3333, 0.5345], ["N", 0.8333, 0.6667, 0.5345], ["N", 0.8333, 0.1667, 0.5345], ["Ga", 0.0, 0.5, 0.4923], ["Ga", 0.1667, 0.8333, 0.4923], ["Ga", 0.0, 0.0, 0.4923], ["Ga", 0.1667, 0.3333, 0.4923], ["Ga", 0.3333, 0.6667, 0.4923], ["Ga", 0.3333, 0.1667, 0.4923], ["Ga", 0.5, 0.5, 0.4923], ["Ga", 0.6667, 0.8333, 0.4923], ["Ga", 0.5, 0.0, 0.4923], ["Ga", 0.6667, 0.3333, 0.4923], ["Ga", 0.8333, 0.6667, 0.4923], ["Ga", 0.8333, 0.1667, 0.4923], ["N", 0.1667, 0.6667, 0.4786], ["N", 0.3333, 1.0, 0.4786], ["N", 0.1667, 0.1667, 0.4786], ["N", 0.3333, 0.5, 0.4786], ["N", 0.5, 0.8333, 0.4786], ["N", 0.5, 0.3333, 0.4786], ["N", 0.6667, 0.6667, 0.4786], ["N", 0.8333, 1.0, 0.4786], ["N", 0.6667, 0.1667, 0.4786], ["N", 0.8333, 0.5, 0.4786], ["N", 0.0, 0.8333, 0.4786], ["N", 1.0, 0.3333, 0.4786], ["Ga", 0.1667, 0.6667, 0.4364], ["Ga", 0.3333, 1.0, 0.4364], ["Ga", 0.1667, 0.1667, 0.4364], ["Ga", 0.3333, 0.5, 0.4364], ["Ga", 0.5, 0.8333, 0.4364], ["Ga", 0.5, 0.3333, 0.4364], ["Ga", 0.6667, 0.6667, 0.4364], ["Ga", 0.8333, 1.0, 0.4364], ["Ga", 0.6667, 0.1667, 0.4364], ["Ga", 0.8333, 0.5, 0.4364], ["Ga", 0.0, 0.8333, 0.4364], ["Ga", 1.0, 0.3333, 0.4364], ["N", 0.0, 0.5, 0.4226], ["N", 0.1667, 0.8333, 0.4226], ["N", 0.0, 0.0, 0.4226], ["N", 0.1667, 0.3333, 0.4226], ["N", 0.3333, 0.6667, 0.4226], ["N", 0.3333, 0.1667, 0.4226], ["N", 0.5, 0.5, 0.4226], ["N", 0.6667, 0.8333, 0.4226], ["N", 0.5, 0.0, 0.4226], ["N", 0.6667, 0.3333, 0.4226], ["N", 0.8333, 0.6667, 0.4226], ["N", 0.8333, 0.1667, 0.4226], ["Ga", 0.0, 0.5, 0.3805], ["Ga", 0.1667, 0.8333, 0.3805], ["Ga", 0.0, 0.0, 0.3805], ["Ga", 0.1667, 0.3333, 0.3805], ["Ga", 0.3333, 0.6667, 0.3805], ["Ga", 0.3333, 0.1667, 0.3805], ["Ga", 0.5, 0.5, 0.3805], ["Ga", 0.6667, 0.8333, 0.3805], ["Ga", 0.5, 0.0, 0.3805], ["Ga", 0.6667, 0.3333, 0.3805], ["Ga", 0.8333, 0.6667, 0.3805], ["Ga", 0.8333, 0.1667, 0.3805], ["N", 0.1667, 0.6667, 0.3667], ["N", 0.3333, 1.0, 0.3667], ["N", 0.1667, 0.1667, 0.3667], ["N", 0.3333, 0.5, 0.3667], ["N", 0.5, 0.8333, 0.3667], ["N", 0.5, 0.3333, 0.3667], ["N", 0.6667, 0.6667, 0.3667], ["N", 0.8333, 1.0, 0.3667], ["N", 0.6667, 0.1667, 0.3667], ["N", 0.8333, 0.5, 0.3667], ["N", 0.0, 0.8333, 0.3667], ["N", 1.0, 0.3333, 0.3667], ["H", 0.3333, 1.0, 0.3447], ["H", 0.1667, 0.1667, 0.3447], ["H", 0.3333, 0.5, 0.3447], ["H", 0.5, 0.8333, 0.3447], ["H", 0.6667, 0.6667, 0.3447], ["H", 0.6667, 0.1667, 0.3447], ["H", 0.8333, 0.5, 0.3447], ["H", 0.0, 0.8333, 0.3447], ["H", 1.0, 0.3333, 0.3447], ["Ga", 0.0011, 0.5033, 0.9997], ["Ga", 0.1743, 0.8354, 0.9991], ["Ga", 0.007, 0.0066, 0.0003], ["Ga", 0.1714, 0.3395, 0.9966], ["Ga", 0.3366, 0.6654, 0.0029], ["Ga", 0.337, 0.1706, 0.0001], ["Ga", 0.5054, 0.5026, 0.9995], ["Ga", 0.6699, 0.8364, 0.0078], ["Ga", 0.5023, 0.9999, 0.9989], ["Ga", 0.6701, 0.3347, 0.0], ["Ga", 0.8408, 0.6725, 0.0006], ["Ga", 0.84, 0.1764, 0.9982], ["N", 0.17, 0.6694, 0.0138], ["N", 0.3373, 0.0024, 0.0131], ["N", 0.1704, 0.1733, 0.0131], ["N", 0.3383, 0.4996, 0.0142], ["N", 0.5029, 0.836, 0.0151], ["N", 0.5041, 0.3365, 0.0136], ["N", 0.6721, 0.6698, 0.0141], ["N", 0.8381, 0.0054, 0.0131], ["N", 0.669, 0.1661, 0.0135], ["N", 0.8348, 0.5037, 0.0139], ["N", 0.0089, 0.8398, 0.0134], ["N", 0.0056, 0.3381, 0.0134], ["Ga", 0.1661, 0.6668, 0.056], ["Ga", 0.3337, 0.0003, 0.0555], ["Ga", 0.1678, 0.1689, 0.0554], ["Ga", 0.3333, 0.4984, 0.0559], ["Ga", 0.4989, 0.8342, 0.0573], ["Ga", 0.5007, 0.3335, 0.0557], ["Ga", 0.6669, 0.6648, 0.0568], ["Ga", 0.8361, 0.0032, 0.0565], ["Ga", 0.6672, 0.1665, 0.0554], ["Ga", 0.8335, 0.4998, 0.0559], ["Ga", 0.0019, 0.8345, 0.0557], ["Ga", 0.0016, 0.3343, 0.0552], ["N", 0.0, 0.5, 0.0697], ["N", 0.1667, 0.8333, 0.0697], ["N", 0.0, 0.0, 0.0697], ["N", 0.1667, 0.3333, 0.0697], ["N", 0.3333, 0.6667, 0.0697], ["N", 0.3333, 0.1667, 0.0697], ["N", 0.5, 0.5, 0.0697], ["N", 0.6667, 0.8333, 0.0697], ["N", 0.5, 0.0, 0.0697], ["N", 0.6667, 0.3333, 0.0697], ["N", 0.8333, 0.6667, 0.0697], ["N", 0.8333, 0.1667, 0.0697], ["Ga", 0.0, 0.5, 0.1119], ["Ga", 0.1667, 0.8333, 0.1119], ["Ga", 0.0, 0.0, 0.1119], ["Ga", 0.1667, 0.3333, 0.1119], ["Ga", 0.3333, 0.6667, 0.1119], ["Ga", 0.3333, 0.1667, 0.1119], ["Ga", 0.5, 0.5, 0.1119], ["Ga", 0.6667, 0.8333, 0.1119], ["Ga", 0.5, 0.0, 0.1119], ["Ga", 0.6667, 0.3333, 0.1119], ["Ga", 0.8333, 0.6667, 0.1119], ["Ga", 0.8333, 0.1667, 0.1119], ["N", 0.1667, 0.6667, 0.1256], ["N", 0.3333, 1.0, 0.1256], ["N", 0.1667, 0.1667, 0.1256], ["N", 0.3333, 0.5, 0.1256], ["N", 0.5, 0.8333, 0.1256], ["N", 0.5, 0.3333, 0.1256], ["N", 0.6667, 0.6667, 0.1256], ["N", 0.8333, 1.0, 0.1256], ["N", 0.6667, 0.1667, 0.1256], ["N", 0.8333, 0.5, 0.1256], ["N", 0.0, 0.8333, 0.1256], ["N", 1.0, 0.3333, 0.1256], ["Ga", 0.1667, 0.6667, 0.1678], ["Ga", 0.3333, 1.0, 0.1678], ["Ga", 0.1667, 0.1667, 0.1678], ["Ga", 0.3333, 0.5, 0.1678], ["Ga", 0.5, 0.8333, 0.1678], ["Ga", 0.5, 0.3333, 0.1678], ["Ga", 0.6667, 0.6667, 0.1678], ["Ga", 0.8333, 1.0, 0.1678], ["Ga", 0.6667, 0.1667, 0.1678], ["Ga", 0.8333, 0.5, 0.1678], ["Ga", 0.0, 0.8333, 0.1678], ["Ga", 1.0, 0.3333, 0.1678], ["N", 0.0, 0.5, 0.1816], ["N", 0.1667, 0.8333, 0.1816], ["N", 0.0, 0.0, 0.1816], ["N", 0.1667, 0.3333, 0.1816], ["N", 0.3333, 0.6667, 0.1816], ["N", 0.3333, 0.1667, 0.1816], ["N", 0.5, 0.5, 0.1816], ["N", 0.6667, 0.8333, 0.1816], ["N", 0.5, 0.0, 0.1816], ["N", 0.6667, 0.3333, 0.1816], ["N", 0.8333, 0.6667, 0.1816], ["N", 0.8333, 0.1667, 0.1816], ["Ga", 0.0, 0.5, 0.2237], ["Ga", 0.1667, 0.8333, 0.2237], ["Ga", 0.0, 0.0, 0.2237], ["Ga", 0.1667, 0.3333, 0.2237], ["Ga", 0.3333, 0.6667, 0.2237], ["Ga", 0.3333, 0.1667, 0.2237], ["Ga", 0.5, 0.5, 0.2237], ["Ga", 0.6667, 0.8333, 0.2237], ["Ga", 0.5, 0.0, 0.2237], ["Ga", 0.6667, 0.3333, 0.2237], ["Ga", 0.8333, 0.6667, 0.2237], ["Ga", 0.8333, 0.1667, 0.2237], ["N", 0.1667, 0.6667, 0.2375], ["N", 0.3333, 1.0, 0.2375], ["N", 0.1667, 0.1667, 0.2375], ["N", 0.3333, 0.5, 0.2375], ["N", 0.5, 0.8333, 0.2375], ["N", 0.5, 0.3333, 0.2375], ["N", 0.6667, 0.6667, 0.2375], ["N", 0.8333, 1.0, 0.2375], ["N", 0.6667, 0.1667, 0.2375], ["N", 0.8333, 0.5, 0.2375], ["N", 0.0, 0.8333, 0.2375], ["N", 1.0, 0.3333, 0.2375], ["H", 0.3333, 1.0, 0.2595], ["H", 0.1667, 0.1667, 0.2595], ["H", 0.3333, 0.5, 0.2595], ["H", 0.5, 0.8333, 0.2595], ["H", 0.6667, 0.6667, 0.2595], ["H", 0.6667, 0.1667, 0.2595], ["H", 0.8333, 0.5, 0.2595], ["H", 0.0, 0.8333, 0.2595], ["H", 1.0, 0.3333, 0.2595], ["O", 0.4839, 0.2133, 0.762], ["Zr", 0.7566, 0.1536, 0.8153], ["O", 0.8324, 0.6458, 0.6439], ["Zr", 0.4626, 0.3173, 0.6677], ["O", 0.4064, 0.747, 0.8159], ["Zr", 0.3049, 0.4916, 0.6673], ["N", 0.717, 0.9721, 0.7918], ["O", 0.3382, 0.6735, 0.6432], ["N", 0.0222, 0.2352, 0.9015], ["O", 0.4165, 0.2347, 0.853], ["O", 0.7877, 0.7809, 0.7012], ["O", 0.4498, 0.4632, 0.75], ["Zr", 0.0364, 0.8396, 0.8025], ["O", 0.696, 0.51, 0.876], ["O", 0.242, 0.5611, 0.7562], ["N", 0.4959, 0.9751, 0.9578], ["Zr", 0.4946, 0.4415, 0.862], ["Zr", 0.5151, 0.8378, 0.6642], ["O", 0.994, 0.5112, 0.9605], ["O", 0.1638, 0.4831, 0.6995], ["O", 0.5081, 0.0706, 0.8111], ["Zr", 0.9433, 0.7752, 0.7226], ["N", 0.3385, 0.3541, 0.6963], ["O", 0.6624, 0.9757, 0.8507], ["O", 0.1063, 0.2477, 0.7499], ["Zr", 0.1312, 0.8265, 0.877], ["O", 0.9695, 0.7259, 0.9038], ["O", 0.886, 0.7608, 0.7651], ["Sr", 0.5121, 0.0804, 0.8675], ["O", 0.5144, 0.1896, 0.9119], ["O", 0.3185, 0.8583, 0.8914], ["N", 0.1994, 0.8621, 0.7791], ["O", 0.8112, 0.2966, 0.7011], ["Zr", 0.6647, 0.1789, 0.6714], ["Sr", 0.7219, 0.5124, 0.9291], ["Zr", 0.685, 0.6561, 0.6659], ["O", 0.8538, 0.2442, 0.7772], ["O", 0.8268, 0.8848, 0.9123], ["Zr", 0.5555, 0.3799, 0.7307], ["O", 0.569, 0.4433, 0.8163], ["Sr", 0.2273, 0.0977, 0.7515], ["Zr", 0.3415, 0.1913, 0.9207], ["O", 0.1491, 0.8097, 0.6449], ["O", 0.0088, 0.0094, 0.9596], ["N", 0.7584, 0.3016, 0.8445], ["O", 0.8276, 0.0153, 0.7342], ["Zr", 0.3842, 0.8839, 0.7889], ["O", 0.5965, 0.7037, 0.8588], ["Zr", 0.6512, 0.1515, 0.9396], ["Zr", 0.3625, 0.5168, 0.9374], ["Zr", 0.2548, 0.4182, 0.7303], ["O", 0.4501, 0.6861, 0.6957], ["O", 0.8603, 0.7027, 0.9614], ["Zr", 0.6623, 0.8626, 0.8905], ["O", 0.614, 0.6794, 0.7906], ["O", 0.4869, 0.7494, 0.9121], ["O", 0.9319, 0.1874, 0.8362], ["Sr", 0.3534, 0.4905, 0.7961], ["O", 0.5244, 0.2185, 0.7004], ["N", 0.1097, 0.947, 0.7075], ["N", 0.1871, 0.3697, 0.9559], ["N", 0.3215, 0.1467, 0.6455], ["Sr", 0.2953, 0.631, 0.8665], ["O", 0.6455, 0.4974, 0.6951], ["O", 0.8201, 0.1882, 0.6454], ["O", 0.5219, 0.5229, 0.96], ["O", 0.1522, 0.3644, 0.6417], ["Zr", 0.8552, 0.5084, 0.8563], ["O", 0.0781, 0.6412, 0.8589], ["Sr", 0.1454, 0.1688, 0.8437], ["O", 0.4595, 0.8857, 0.7512], ["O", 0.6218, 0.997, 0.6936], ["Sr", 0.2586, 0.7307, 0.7205], ["Sr", 0.6437, 0.12, 0.7401], ["O", 0.358, 0.6742, 0.9635], ["Zr", 0.0176, 0.8476, 0.9388], ["N", 0.4905, 0.5003, 0.6459], ["Sr", 0.9365, 0.5082, 0.6684], ["Zr", 0.4647, 0.2394, 0.8065], ["Zr", 0.3495, 0.8084, 0.9354], ["Sr", 0.8808, 0.0462, 0.6818], ["O", 0.5113, 0.0045, 0.6437], ["O", 0.2187, 0.5692, 0.9152], ["O", 0.2917, 0.2293, 0.7993], ["Zr", 0.6134, 0.814, 0.8205], ["O", 0.6542, 0.3279, 0.6452], ["O", 0.0063, 0.9932, 0.6448], ["N", 0.7206, 0.0719, 0.9044], ["O", 0.0232, 0.0114, 0.7915], ["O", 0.1799, 0.8305, 0.9571], ["Zr", 0.9164, 0.0903, 0.77], ["Sr", 0.9575, 0.4387, 0.7434], ["Zr", 0.0392, 0.4132, 0.9316], ["O", 0.6708, 0.3222, 0.9607], ["O", 0.3333, 0.1738, 0.9607], ["Zr", 0.734, 0.5863, 0.7888], ["O", 0.3257, 0.4423, 0.8471], ["N", 0.8809, 0.6378, 0.8186], ["Zr", 0.9123, 0.0853, 0.9307], ["O", 0.173, 0.0069, 0.9068], ["N", 0.847, 0.188, 0.9574], ["O", 0.999, 0.6356, 0.7129], ["O", 0.7316, 0.4643, 0.7555], ["Sr", 0.6156, 0.7822, 0.7398], ["O", 0.8975, 0.4063, 0.8975], ["Zr", 0.8662, 0.2284, 0.8766], ["O", 0.4087, 0.3974, 0.9049], ["O", 0.1268, 0.93, 0.842], ["N", 0.674, 0.8281, 0.6467], ["Zr", 0.1575, 0.9753, 0.664]]}, "structure_after_r2scan": {"lattice_angstrom": [[9.567, 5.524, 0.0], [-9.567, 5.524, 0.0], [0.0, 0.0, 46.438]], "sites_fractional": [["Ga", 0.9984, 0.4964, 0.5945], ["Ga", 0.1648, 0.8298, 0.6048], ["Ga", 0.9979, 0.9994, 0.6055], ["Ga", 0.1633, 0.3341, 0.6044], ["Ga", 0.3329, 0.6641, 0.6032], ["Ga", 0.3282, 0.161, 0.6054], ["Ga", 0.4965, 0.4977, 0.6051], ["Ga", 0.6679, 0.8311, 0.6062], ["Ga", 0.4972, 0.9993, 0.6036], ["Ga", 0.6596, 0.3286, 0.6051], ["Ga", 0.8345, 0.666, 0.6044], ["Ga", 0.8273, 0.1656, 0.6063], ["N", 0.166, 0.6651, 0.5897], ["N", 0.3297, 0.9953, 0.59], ["N", 0.1633, 0.1669, 0.5911], ["N", 0.3314, 0.4982, 0.5897], ["N", 0.5005, 0.8322, 0.5906], ["N", 0.4959, 0.3302, 0.5906], ["N", 0.6664, 0.6643, 0.5907], ["N", 0.8321, 0.0013, 0.5918], ["N", 0.6642, 0.1663, 0.5903], ["N", 0.8293, 0.4957, 0.5905], ["N", 0.9992, 0.8327, 0.5906], ["N", 0.9939, 0.3271, 0.5894], ["Ga", 0.1694, 0.6695, 0.5472], ["Ga", 0.3334, 0.0001, 0.5485], ["Ga", 0.1664, 0.1664, 0.549], ["Ga", 0.3337, 0.4996, 0.5483], ["Ga", 0.5012, 0.8339, 0.5487], ["Ga", 0.4988, 0.3328, 0.5489], ["Ga", 0.6659, 0.6666, 0.5489], ["Ga", 0.8331, 0.9999, 0.5494], ["Ga", 0.6666, 0.1667, 0.5487], ["Ga", 0.8297, 0.4994, 0.5475], ["Ga", 1.0, 0.8339, 0.5488], ["Ga", 0.9992, 0.3293, 0.5473], ["N", 0.0, 0.5, 0.5345], ["N", 0.1667, 0.8333, 0.5345], ["N", 0.0, 0.0, 0.5345], ["N", 0.1667, 0.3333, 0.5345], ["N", 0.3333, 0.6667, 0.5345], ["N", 0.3333, 0.1667, 0.5345], ["N", 0.5, 0.5, 0.5345], ["N", 0.6667, 0.8333, 0.5345], ["N", 0.5, 0.0, 0.5345], ["N", 0.6667, 0.3333, 0.5345], ["N", 0.8333, 0.6667, 0.5345], ["N", 0.8333, 0.1667, 0.5345], ["Ga", 0.0, 0.5, 0.4923], ["Ga", 0.1667, 0.8333, 0.4923], ["Ga", 0.0, 0.0, 0.4923], ["Ga", 0.1667, 0.3333, 0.4923], ["Ga", 0.3333, 0.6667, 0.4923], ["Ga", 0.3333, 0.1667, 0.4923], ["Ga", 0.5, 0.5, 0.4923], ["Ga", 0.6667, 0.8333, 0.4923], ["Ga", 0.5, 0.0, 0.4923], ["Ga", 0.6667, 0.3333, 0.4923], ["Ga", 0.8333, 0.6667, 0.4923], ["Ga", 0.8333, 0.1667, 0.4923], ["N", 0.1667, 0.6667, 0.4786], ["N", 0.3333, 1.0, 0.4786], ["N", 0.1667, 0.1667, 0.4786], ["N", 0.3333, 0.5, 0.4786], ["N", 0.5, 0.8333, 0.4786], ["N", 0.5, 0.3333, 0.4786], ["N", 0.6667, 0.6667, 0.4786], ["N", 0.8333, 1.0, 0.4786], ["N", 0.6667, 0.1667, 0.4786], ["N", 0.8333, 0.5, 0.4786], ["N", 0.0, 0.8333, 0.4786], ["N", 1.0, 0.3333, 0.4786], ["Ga", 0.1667, 0.6667, 0.4364], ["Ga", 0.3333, 1.0, 0.4364], ["Ga", 0.1667, 0.1667, 0.4364], ["Ga", 0.3333, 0.5, 0.4364], ["Ga", 0.5, 0.8333, 0.4364], ["Ga", 0.5, 0.3333, 0.4364], ["Ga", 0.6667, 0.6667, 0.4364], ["Ga", 0.8333, 1.0, 0.4364], ["Ga", 0.6667, 0.1667, 0.4364], ["Ga", 0.8333, 0.5, 0.4364], ["Ga", 0.0, 0.8333, 0.4364], ["Ga", 1.0, 0.3333, 0.4364], ["N", 0.0, 0.5, 0.4226], ["N", 0.1667, 0.8333, 0.4226], ["N", 0.0, 0.0, 0.4226], ["N", 0.1667, 0.3333, 0.4226], ["N", 0.3333, 0.6667, 0.4226], ["N", 0.3333, 0.1667, 0.4226], ["N", 0.5, 0.5, 0.4226], ["N", 0.6667, 0.8333, 0.4226], ["N", 0.5, 0.0, 0.4226], ["N", 0.6667, 0.3333, 0.4226], ["N", 0.8333, 0.6667, 0.4226], ["N", 0.8333, 0.1667, 0.4226], ["Ga", 0.0, 0.5, 0.3805], ["Ga", 0.1667, 0.8333, 0.3805], ["Ga", 0.0, 0.0, 0.3805], ["Ga", 0.1667, 0.3333, 0.3805], ["Ga", 0.3333, 0.6667, 0.3805], ["Ga", 0.3333, 0.1667, 0.3805], ["Ga", 0.5, 0.5, 0.3805], ["Ga", 0.6667, 0.8333, 0.3805], ["Ga", 0.5, 0.0, 0.3805], ["Ga", 0.6667, 0.3333, 0.3805], ["Ga", 0.8333, 0.6667, 0.3805], ["Ga", 0.8333, 0.1667, 0.3805], ["N", 0.1667, 0.6667, 0.3667], ["N", 0.3333, 1.0, 0.3667], ["N", 0.1667, 0.1667, 0.3667], ["N", 0.3333, 0.5, 0.3667], ["N", 0.5, 0.8333, 0.3667], ["N", 0.5, 0.3333, 0.3667], ["N", 0.6667, 0.6667, 0.3667], ["N", 0.8333, 1.0, 0.3667], ["N", 0.6667, 0.1667, 0.3667], ["N", 0.8333, 0.5, 0.3667], ["N", 0.0, 0.8333, 0.3667], ["N", 1.0, 0.3333, 0.3667], ["H", 0.3333, 1.0, 0.3447], ["H", 0.1667, 0.1667, 0.3447], ["H", 0.3333, 0.5, 0.3447], ["H", 0.5, 0.8333, 0.3447], ["H", 0.6667, 0.6667, 0.3447], ["H", 0.6667, 0.1667, 0.3447], ["H", 0.8333, 0.5, 0.3447], ["H", 0.0, 0.8333, 0.3447], ["H", 1.0, 0.3333, 0.3447], ["Ga", 0.9999, 0.5021, 0.9999], ["Ga", 0.1724, 0.8343, 0.999], ["Ga", 0.005, 0.0052, 0.0001], ["Ga", 0.1693, 0.338, 0.9966], ["Ga", 0.3349, 0.6645, 0.0027], ["Ga", 0.3353, 0.1699, 0.9998], ["Ga", 0.503, 0.5021, 0.9994], ["Ga", 0.6683, 0.8353, 0.0073], ["Ga", 0.5005, 0.9987, 0.9986], ["Ga", 0.6684, 0.3337, 0.9998], ["Ga", 0.8384, 0.6704, 0.0007], ["Ga", 0.8383, 0.1754, 0.9979], ["N", 0.1688, 0.6689, 0.014], ["N", 0.3356, 0.0017, 0.0131], ["N", 0.1687, 0.1717, 0.0132], ["N", 0.3365, 0.4991, 0.0144], ["N", 0.5015, 0.8348, 0.015], ["N", 0.5025, 0.3359, 0.0135], ["N", 0.6705, 0.669, 0.0143], ["N", 0.8366, 0.0044, 0.0132], ["N", 0.6673, 0.1654, 0.0135], ["N", 0.8332, 0.5021, 0.0141], ["N", 0.0071, 0.8384, 0.0134], ["N", 0.0039, 0.3369, 0.0137], ["Ga", 0.1659, 0.6669, 0.0559], ["Ga", 0.3335, 0.0003, 0.0553], ["Ga", 0.1676, 0.1687, 0.0552], ["Ga", 0.3329, 0.4984, 0.0558], ["Ga", 0.4987, 0.8341, 0.057], ["Ga", 0.5004, 0.3335, 0.0555], ["Ga", 0.6667, 0.6648, 0.0566], ["Ga", 0.8358, 0.0032, 0.0562], ["Ga", 0.6669, 0.1664, 0.0552], ["Ga", 0.8332, 0.4995, 0.0558], ["Ga", 0.0018, 0.8344, 0.0556], ["Ga", 0.0012, 0.334, 0.0552], ["N", 0.0, 0.5, 0.0697], ["N", 0.1667, 0.8333, 0.0697], ["N", 0.0, 0.0, 0.0697], ["N", 0.1667, 0.3333, 0.0697], ["N", 0.3333, 0.6667, 0.0697], ["N", 0.3333, 0.1667, 0.0697], ["N", 0.5, 0.5, 0.0697], ["N", 0.6667, 0.8333, 0.0697], ["N", 0.5, 0.0, 0.0697], ["N", 0.6667, 0.3333, 0.0697], ["N", 0.8333, 0.6667, 0.0697], ["N", 0.8333, 0.1667, 0.0697], ["Ga", 0.0, 0.5, 0.1119], ["Ga", 0.1667, 0.8333, 0.1119], ["Ga", 0.0, 0.0, 0.1119], ["Ga", 0.1667, 0.3333, 0.1119], ["Ga", 0.3333, 0.6667, 0.1119], ["Ga", 0.3333, 0.1667, 0.1119], ["Ga", 0.5, 0.5, 0.1119], ["Ga", 0.6667, 0.8333, 0.1119], ["Ga", 0.5, 0.0, 0.1119], ["Ga", 0.6667, 0.3333, 0.1119], ["Ga", 0.8333, 0.6667, 0.1119], ["Ga", 0.8333, 0.1667, 0.1119], ["N", 0.1667, 0.6667, 0.1256], ["N", 0.3333, 1.0, 0.1256], ["N", 0.1667, 0.1667, 0.1256], ["N", 0.3333, 0.5, 0.1256], ["N", 0.5, 0.8333, 0.1256], ["N", 0.5, 0.3333, 0.1256], ["N", 0.6667, 0.6667, 0.1256], ["N", 0.8333, 1.0, 0.1256], ["N", 0.6667, 0.1667, 0.1256], ["N", 0.8333, 0.5, 0.1256], ["N", 0.0, 0.8333, 0.1256], ["N", 1.0, 0.3333, 0.1256], ["Ga", 0.1667, 0.6667, 0.1678], ["Ga", 0.3333, 1.0, 0.1678], ["Ga", 0.1667, 0.1667, 0.1678], ["Ga", 0.3333, 0.5, 0.1678], ["Ga", 0.5, 0.8333, 0.1678], ["Ga", 0.5, 0.3333, 0.1678], ["Ga", 0.6667, 0.6667, 0.1678], ["Ga", 0.8333, 1.0, 0.1678], ["Ga", 0.6667, 0.1667, 0.1678], ["Ga", 0.8333, 0.5, 0.1678], ["Ga", 0.0, 0.8333, 0.1678], ["Ga", 1.0, 0.3333, 0.1678], ["N", 0.0, 0.5, 0.1816], ["N", 0.1667, 0.8333, 0.1816], ["N", 0.0, 0.0, 0.1816], ["N", 0.1667, 0.3333, 0.1816], ["N", 0.3333, 0.6667, 0.1816], ["N", 0.3333, 0.1667, 0.1816], ["N", 0.5, 0.5, 0.1816], ["N", 0.6667, 0.8333, 0.1816], ["N", 0.5, 0.0, 0.1816], ["N", 0.6667, 0.3333, 0.1816], ["N", 0.8333, 0.6667, 0.1816], ["N", 0.8333, 0.1667, 0.1816], ["Ga", 0.0, 0.5, 0.2237], ["Ga", 0.1667, 0.8333, 0.2237], ["Ga", 0.0, 0.0, 0.2237], ["Ga", 0.1667, 0.3333, 0.2237], ["Ga", 0.3333, 0.6667, 0.2237], ["Ga", 0.3333, 0.1667, 0.2237], ["Ga", 0.5, 0.5, 0.2237], ["Ga", 0.6667, 0.8333, 0.2237], ["Ga", 0.5, 0.0, 0.2237], ["Ga", 0.6667, 0.3333, 0.2237], ["Ga", 0.8333, 0.6667, 0.2237], ["Ga", 0.8333, 0.1667, 0.2237], ["N", 0.1667, 0.6667, 0.2375], ["N", 0.3333, 1.0, 0.2375], ["N", 0.1667, 0.1667, 0.2375], ["N", 0.3333, 0.5, 0.2375], ["N", 0.5, 0.8333, 0.2375], ["N", 0.5, 0.3333, 0.2375], ["N", 0.6667, 0.6667, 0.2375], ["N", 0.8333, 1.0, 0.2375], ["N", 0.6667, 0.1667, 0.2375], ["N", 0.8333, 0.5, 0.2375], ["N", 0.0, 0.8333, 0.2375], ["N", 1.0, 0.3333, 0.2375], ["H", 0.3333, 1.0, 0.2595], ["H", 0.1667, 0.1667, 0.2595], ["H", 0.3333, 0.5, 0.2595], ["H", 0.5, 0.8333, 0.2595], ["H", 0.6667, 0.6667, 0.2595], ["H", 0.6667, 0.1667, 0.2595], ["H", 0.8333, 0.5, 0.2595], ["H", 0.0, 0.8333, 0.2595], ["H", 1.0, 0.3333, 0.2595], ["O", 0.4625, 0.1963, 0.7616], ["Zr", 0.7431, 0.1401, 0.8161], ["O", 0.8288, 0.6416, 0.6436], ["Zr", 0.458, 0.3084, 0.6677], ["O", 0.3956, 0.733, 0.8159], ["Zr", 0.3085, 0.4888, 0.6678], ["N", 0.7056, 0.9586, 0.7934], ["O", 0.335, 0.6687, 0.643], ["N", 0.0155, 0.226, 0.902], ["O", 0.4037, 0.2241, 0.8531], ["O", 0.7858, 0.775, 0.7007], ["O", 0.4304, 0.4472, 0.7502], ["Zr", 0.0242, 0.824, 0.8031], ["O", 0.6849, 0.4972, 0.8764], ["O", 0.2174, 0.5347, 0.7563], ["N", 0.4928, 0.9731, 0.9578], ["Zr", 0.4858, 0.4332, 0.8614], ["Zr", 0.5089, 0.8313, 0.6639], ["O", 0.9922, 0.5082, 0.9612], ["O", 0.1591, 0.4712, 0.6989], ["O", 0.5021, 0.065, 0.8114], ["Zr", 0.9351, 0.752, 0.721], ["N", 0.331, 0.3427, 0.6961], ["O", 0.6404, 0.9557, 0.8516], ["O", 0.0881, 0.2219, 0.7482], ["Zr", 0.1195, 0.8168, 0.8772], ["O", 0.9596, 0.7181, 0.9044], ["O", 0.8803, 0.7369, 0.7638], ["Sr", 0.5018, 0.0729, 0.8676], ["O", 0.5054, 0.1816, 0.9122], ["O", 0.3078, 0.8503, 0.8919], ["N", 0.1935, 0.8511, 0.7811], ["O", 0.8077, 0.2771, 0.7018], ["Zr", 0.6594, 0.1719, 0.6714], ["Sr", 0.7088, 0.5089, 0.9289], ["Zr", 0.6835, 0.6481, 0.666], ["O", 0.8404, 0.2286, 0.7783], ["O", 0.8155, 0.8735, 0.913], ["Zr", 0.5377, 0.3657, 0.7309], ["O", 0.5548, 0.429, 0.8158], ["Sr", 0.2076, 0.0748, 0.7524], ["Zr", 0.3328, 0.1848, 0.9204], ["O", 0.1528, 0.8117, 0.6441], ["O", 0.9998, 0.0022, 0.9599], ["N", 0.7517, 0.2912, 0.8456], ["O", 0.8062, 0.998, 0.7349], ["Zr", 0.3802, 0.8759, 0.7898], ["O", 0.5871, 0.6882, 0.8596], ["Zr", 0.6464, 0.149, 0.9393], ["Zr", 0.3551, 0.5112, 0.937], ["Zr", 0.2362, 0.3958, 0.7304], ["O", 0.4418, 0.6777, 0.6952], ["O", 0.8541, 0.6954, 0.9617], ["Zr", 0.6521, 0.852, 0.8904], ["O", 0.6039, 0.6664, 0.7902], ["O", 0.4774, 0.7428, 0.9122], ["O", 0.917, 0.1689, 0.8376], ["Sr", 0.3407, 0.481, 0.7962], ["O", 0.5223, 0.2118, 0.7], ["N", 0.1062, 0.9248, 0.7077], ["N", 0.1826, 0.3658, 0.9564], ["N", 0.317, 0.1405, 0.6454], ["Sr", 0.2844, 0.6222, 0.8664], ["O", 0.6332, 0.4935, 0.6968], ["O", 0.822, 0.1905, 0.6457], ["O", 0.5163, 0.5241, 0.9602], ["O", 0.1468, 0.3741, 0.6419], ["Zr", 0.8452, 0.4978, 0.8568], ["O", 0.0685, 0.6326, 0.8593], ["Sr", 0.1343, 0.1587, 0.8448], ["O", 0.4495, 0.87, 0.7517], ["O", 0.6106, 0.9877, 0.6935], ["Sr", 0.2485, 0.7177, 0.7218], ["Sr", 0.6307, 0.1075, 0.7398], ["O", 0.3522, 0.6714, 0.9635], ["Zr", 0.0101, 0.8414, 0.9389], ["N", 0.4864, 0.4921, 0.646], ["Sr", 0.97, 0.4648, 0.6697], ["Zr", 0.4458, 0.2256, 0.8062], ["Zr", 0.3441, 0.8047, 0.9354], ["Sr", 0.8673, 0.0302, 0.6832], ["O", 0.5118, 0.0003, 0.6431], ["O", 0.2101, 0.5609, 0.9156], ["O", 0.273, 0.2178, 0.7997], ["Zr", 0.6022, 0.7981, 0.8209], ["O", 0.6455, 0.3184, 0.6451], ["O", 0.0024, 0.9905, 0.6454], ["N", 0.7156, 0.0648, 0.9047], ["O", 0.0048, 0.9898, 0.7908], ["O", 0.1748, 0.8271, 0.9574], ["Zr", 0.8997, 0.0733, 0.7703], ["Sr", 0.9416, 0.4282, 0.7464], ["Zr", 0.0306, 0.4052, 0.9323], ["O", 0.6659, 0.3196, 0.9606], ["O", 0.3282, 0.171, 0.9606], ["Zr", 0.7217, 0.5718, 0.7884], ["O", 0.315, 0.4333, 0.8475], ["N", 0.8659, 0.6241, 0.819], ["Zr", 0.9023, 0.0762, 0.9304], ["O", 0.1637, 0.9994, 0.9071], ["N", 0.8433, 0.1856, 0.9574], ["O", 0.9916, 0.6122, 0.712], ["O", 0.7128, 0.4419, 0.7559], ["Sr", 0.6038, 0.7646, 0.7395], ["O", 0.8902, 0.3982, 0.8985], ["Zr", 0.8608, 0.2223, 0.8769], ["O", 0.4027, 0.3909, 0.9051], ["O", 0.1076, 0.9174, 0.8427], ["N", 0.6688, 0.8207, 0.647], ["Zr", 0.1525, 0.9685, 0.6642]]}, "definitions": "The barrier for holes is the channel's valence edge less the insulator's, and that for electrons is the insulator's conduction edge less the channel's. By our own rule, the glass's valence edge passes over one filled level for every 20 anions, which in oxides usually puts it 0.2 to 0.7 eV under the highest, and with nitrogen can put it further. Its conduction edge passes over up to as many empty levels that are spread over fewer than ten atoms.", "notes_on_the_results": {"known_limit": "Against 12 measured cases on GaN and SiC, ten of this method's conduction edges were within about 0.8 eV, as often high as low. MgO's was about 3 eV too low, and that of an oxide of Al and Ti 1.5 eV too high. So a change in the barrier for electrons between insulators was no better than predicting none. "}, "run_times": ["r²SCAN and HSE06 on the channel's crystal (4 atoms): 11 s on 16 vCPUs (Intel Xeon).", "melt, quench and vibrations of the glass with PET-MAD, 6 runs (102 atoms): 1,899 to 3,246 s each on 4 vCPUs (AMD EPYC).", "r²SCAN relaxation of the glass in the DFT code, 6 runs (102 atoms): 180 to 456 s each on 16 vCPUs (AMD EPYC, Intel Xeon).", "levels of the glass in the DFT code, once with HSE06 and twice with dielectric-dependent PBE0, 6 runs (102 atoms): 220 to 467 s each on 16 vCPUs (AMD EPYC, Intel Xeon).", "melt and quench of the insulator on the channel with PET-MAD, 10 runs (278 atoms): 698 to 2,138 s each on 16 vCPUs (AMD EPYC, Intel Xeon).", "r²SCAN relaxation of the stack in the DFT code, 10 runs (368 atoms): 412 to 1,129 s each on 16 vCPUs (AMD EPYC, Intel Xeon)."]}